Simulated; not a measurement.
{"formula": "Ti2GeSi", "space_group": "P2_1/m", "property": "plasma frequency and Fermi velocity", "method": {"name": "r²SCAN", "program": "The DFT code and BoltzTraP2 26.3.1", "known_error": "In our tests on 28 metals, its plasma frequencies missed the measured ones by 13% in the median and were mostly too high, most of all in the magnets Fe and FeSn, at 1.7 and 2.6 times the measured."}, "notes": ["BoltzTraP2 interpolated the bands from 9108 irreducible k-points. The sums over the Fermi surface are at 300 K, without spin–orbit coupling. The plasma frequency is Drude's, unscreened. All electrons are taken to have one mean free path λ, which isn't calculated. Correlations that make electrons heavier are left out."], "values": {"plasma_frequency_eV": 2.23, "rms_fermi_velocity_1e5_m_per_s": 3.55, "resistivity_times_mean_free_path_1e-16_ohm_m2": 36.4, "lowest_plasma_frequency_eV": 2.1, "highest_plasma_frequency_eV": 2.34, "resistivity_times_mean_free_path_along_best_axis_1e-16_ohm_m2": 32.6, "resistivity_times_mean_free_path_along_worst_axis_1e-16_ohm_m2": 41.8}, "structure": {"cell": {"a": 5.04, "b": 3.675, "c": 6.623, "beta": 90.23}, "sites": [["Ti", "2e", 0.126, 0.25, 0.1672], ["Ti", "2e", 0.3637, 0.25, 0.6872], ["Ge", "2e", 0.8379, 0.25, 0.5505], ["Si", "2e", 0.6421, 0.25, 0.043]], "relaxed_in": "r²SCAN", "starting_structure": "an ordered model of a disordered alloy, made by putting other elements into a structure from the Materials Project or the Crystallography Open Database and relaxing it with the learned potential PET-OMat"}, "ground_state": {"method": "r²SCAN", "program": "dft", "energy_above_hull_meV_per_atom": 15, "magnetic_order": "none"}, "notes_on_the_results": {"notes": ["The plasma frequency is 2.34 eV along b, 2.25 at 34° from c and 2.10 at 34° from the normal to the bc plane, with a root mean square of 2.23.", "The resistivity times λ is 32.6 × 10⁻¹⁶ Ω m² along b, 35.8 at 28° from c and 41.8 at 28° from the normal to the bc plane, with a harmonic mean of 36.4."]}, "run_times": {"this_property": ["r²SCAN single point with band energies, 13 runs (8 atoms, 336 k-points): from 6 s (bands at 320 k-points) to 25 s (bands at 2,277 k-points) on 16 vCPUs (AMD EPYC), summing to 2.9 min.", "BoltzTraP2, band interpolation and Boltzmann transport, 3 runs (8 atoms): from 3 s (5 bands, 180 irreducible k-points) to 8 s (6 bands, 1,179 irreducible k-points) on 4 vCPUs (AMD EPYC), summing to 15 s.", "BoltzTraP2, band interpolation and Boltzmann transport, 2 runs (8 atoms, 6 bands): 22 s (3,275 irreducible k-points) and 4.6 min (9,108 irreducible k-points) on 32 vCPUs.", "Together these used 3.4 vCPU-hours."]}}